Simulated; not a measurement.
{"material": "amorphous Y₀.₉Nb₀.₁O₀.₉₇N₀.₄₂ on GaN", "family": "amorphous insulators on GaN and silicon carbide", "design": {"channel": "GaN", "host": "Y", "guest": "Nb", "share": 0.1, "nitrogen": 0.3}, "what": "one cell of amorphous Y₀.₉Nb₀.₁O₀.₉₇N₀.₄₂", "formula": "Nb4Y37N17O40", "method": "Quenched from the melt with the learned potential PET-MAD, which also gave the vibrations, and relaxed with its cell in r²SCAN (our DFT code). The gap with vibrations is from one snapshot, so its difference from the gap at rest is noisy. A gap is at Γ. It passes over one filled level for every 20 anions, and up to as many empty ones that are spread over fewer than ten atoms. The optical permittivity is from r²SCAN in VASP.", "check_against_measurements": {"summary": "Barriers for holes were compared with 18 photoemission values from three groups, mostly of simple oxides on GaN. A change of insulator within one group's values was 0.63 eV off, against 1.03 eV for predicting no change, but among the metal oxides alone it was hardly better than predicting no change. Barriers for electrons failed the same check (1.6 eV off, no better than no change), and oxynitrides, the interface's own dipole and the other properties are unchecked.", "properties": {"barrier for holes": {"bar": "missed, with an error in a change of 0.63 eV, where 0.5 was allowed and predicting no change gives 1.03", "least_change_taken_as_resolved": "0.65 eV"}}, "failed": {"barrier for electrons": "an error in a change of 1.63 eV, against a bar of 0.50 and 1.60 for predicting no change"}}, "known_limit": "Against 12 measured cases on GaN and SiC, ten of this method's conduction edges were within about 0.8 eV, as often high as low. MgO's was about 3 eV too low, and that of an oxide of Al and Ti 1.5 eV too high. So a change in the barrier for electrons between insulators was no better than predicting none.", "caveats": ["By our own rule, a cell is partly crystallised if its cations' strongest Bragg peak is over half a perfect crystal's. Glassy ones have 0.15 to 0.4 of it, and some lie between.", "The hybrid's gaps of these glasses can miss those of real films by about 2 eV either way. Silica's is 9.9 eV against a measured 8.9 (Afanas'ev and Stesmans, 2000), and MgO's barriers on GaN are 2.3 eV for holes and 0.1 for electrons, against a measured 1.2 and 2.8 (Supardan and colleagues, 2019)."], "quench_ps": 13.8, "partly_crystallised": false, "density_g_cm3": 4.864, "optical_permittivity_zz": 4.571, "gap_ev": {"r2scan": 2.911, "hse06": 3.643, "dielectric_dependent_pbe0": 4.136, "dielectric_dependent_pbe0_with_vibrations": 4.061}, "cations": {"Nb": {"anions_around": 5.0, "median_bond_angstrom": 1.988}, "Y": {"anions_around": 5.703, "median_bond_angstrom": 2.305}}, "largest_force_left_ev_angstrom": 0.031, "structure_from_learned_potential": {"lattice_angstrom": [[11.603, 0.0, 0.0], [0.0, 11.603, 0.0], [0.0, 0.0, 11.603]], "sites_fractional": [["O", 0.0971, 0.1718, 0.2002], ["Y", 0.6912, 0.1426, 0.0921], ["Y", 0.5095, 0.225, 0.3477], ["N", 0.3924, 0.3728, 0.6614], ["Y", 0.3154, 0.7372, 0.5467], ["Y", 0.0447, 0.8414, 0.6558], ["O", 0.7419, 0.7562, 0.052], ["O", 0.6598, 0.7536, 0.5101], ["Y", 0.2817, 0.2804, 0.5297], ["O", 0.1063, 0.9429, 0.371], ["O", 0.5018, 0.1725, 0.1639], ["O", 0.0172, 0.473, 0.6802], ["N", 0.4887, 0.7378, 0.9562], ["N", 0.6921, 0.3325, 0.1519], ["Y", 0.1235, 0.7505, 0.955], ["Y", 0.322, 0.5154, 0.0196], ["O", 0.246, 0.5498, 0.5344], ["O", 0.3374, 0.2558, 0.9879], ["O", 0.5897, 0.9868, 0.0118], ["Y", 0.208, 0.0475, 0.7859], ["Y", 0.3213, 0.5167, 0.3156], ["Y", 0.5587, 0.5922, 0.813], ["N", 0.907, 0.1559, 0.4641], ["N", 0.7382, 0.6839, 0.7436], ["O", 0.9704, 0.886, 0.9878], ["Y", 0.0618, 0.5282, 0.1547], ["O", 0.4006, 0.3728, 0.4025], ["O", 0.5702, 0.9013, 0.6943], ["O", 0.7153, 0.6607, 0.3079], ["Y", 0.9199, 0.9769, 0.4013], ["N", 0.4103, 0.0536, 0.8256], ["Y", 0.001, 0.2659, 0.3299], ["O", 0.9688, 0.642, 0.0234], ["Y", 0.5396, 0.7549, 0.3646], ["N", 0.786, 0.9181, 0.7982], ["O", 0.4308, 0.8809, 0.4682], ["O", 0.196, 0.5648, 0.8788], ["Y", 0.9283, 0.0421, 0.8814], ["Nb", 0.1255, 0.7644, 0.3402], ["O", 0.9287, 0.7705, 0.3373], ["Y", 0.5179, 0.3509, 0.0761], ["Y", 0.3909, 0.8375, 0.8036], ["Y", 0.0144, 0.5169, 0.8593], ["O", 0.8393, 0.3031, 0.6689], ["Y", 0.7357, 0.2146, 0.5315], ["Y", 0.2958, 0.9837, 0.3609], ["O", 0.0913, 0.8086, 0.1731], ["Y", 0.8549, 0.3627, 0.0464], ["O", 0.6216, 0.17, 0.6909], ["O", 0.1218, 0.5929, 0.3214], ["Y", 0.615, 0.0355, 0.825], ["Y", 0.0854, 0.0, 0.1311], ["O", 0.4721, 0.4495, 0.9099], ["N", 0.8162, 0.1867, 0.9519], ["N", 0.4175, 0.655, 0.7027], ["N", 0.0996, 0.3316, 0.4757], ["Y", 0.4027, 0.0744, 0.0303], ["Y", 0.8163, 0.5065, 0.6692], ["O", 0.4413, 0.4988, 0.1679], ["Y", 0.4965, 0.0312, 0.5624], ["N", 0.2833, 0.7734, 0.3275], ["O", 0.2277, 0.6533, 0.0899], ["Y", 0.2835, 0.5182, 0.713], ["O", 0.4506, 0.6101, 0.4269], ["Nb", 0.7267, 0.8282, 0.6664], ["O", 0.621, 0.0973, 0.4398], ["Y", 0.1598, 0.2642, 0.0529], ["Y", 0.8467, 0.7528, 0.8905], ["Y", 0.7177, 0.2985, 0.8146], ["Nb", 0.8103, 0.7079, 0.4416], ["Y", 0.5115, 0.4662, 0.5438], ["Y", 0.4242, 0.2591, 0.8103], ["N", 0.8556, 0.5616, 0.4869], ["O", 0.039, 0.3937, 0.9979], ["N", 0.3742, 0.1287, 0.4504], ["Y", 0.0141, 0.2328, 0.6213], ["Y", 0.7468, 0.4604, 0.3014], ["O", 0.5778, 0.2179, 0.9319], ["N", 0.2373, 0.8697, 0.6877], ["Y", 0.8952, 0.7986, 0.1554], ["N", 0.8595, 0.8432, 0.5533], ["N", 0.9207, 0.4199, 0.2329], ["O", 0.2176, 0.4202, 0.1552], ["O", 0.2667, 0.8747, 0.9577], ["Nb", 0.5891, 0.8205, 0.0515], ["O", 0.1984, 0.2094, 0.6946], ["O", 0.2861, 0.9941, 0.1683], ["O", 0.0225, 0.0331, 0.7179], ["O", 0.0098, 0.7168, 0.7973], ["Y", 0.0635, 0.5194, 0.4977], ["O", 0.6473, 0.3564, 0.436], ["O", 0.1088, 0.0951, 0.9595], ["Y", 0.3258, 0.8046, 0.1313], ["O", 0.1086, 0.7381, 0.5063], ["O", 0.8239, 0.4561, 0.8744], ["N", 0.511, 0.8321, 0.1893], ["O", 0.895, 0.981, 0.2099], ["O", 0.6384, 0.4539, 0.6967]]}, "structure_after_r2scan": {"lattice_angstrom": [[11.858, 0.254, 0.16], [0.254, 11.294, -0.054], [0.16, -0.054, 11.578]], "sites_fractional": [["O", 0.0943, 0.149, 0.1876], ["Y", 0.7095, 0.1309, 0.1134], ["Y", 0.5122, 0.2219, 0.3588], ["N", 0.3963, 0.3672, 0.6604], ["Y", 0.3093, 0.739, 0.544], ["Y", 0.0431, 0.8483, 0.6524], ["O", 0.748, 0.7533, 0.0506], ["O", 0.6633, 0.7602, 0.5109], ["Y", 0.2785, 0.2904, 0.5265], ["O", 0.1, 0.9473, 0.3758], ["O", 0.5127, 0.1796, 0.1743], ["O", 0.0054, 0.4548, 0.6742], ["N", 0.4926, 0.7547, 0.9558], ["N", 0.6992, 0.3384, 0.1601], ["Y", 0.1239, 0.7336, 0.9482], ["Y", 0.3157, 0.4877, 0.0185], ["O", 0.2444, 0.5426, 0.5362], ["O", 0.3383, 0.2699, 0.991], ["O", 0.6009, 0.9904, 0.0217], ["Y", 0.2059, 0.0616, 0.7736], ["Y", 0.3168, 0.5238, 0.3167], ["Y", 0.5576, 0.599, 0.8133], ["N", 0.8999, 0.1662, 0.4574], ["N", 0.7403, 0.6841, 0.7444], ["O", 0.9736, 0.8909, 0.9829], ["Y", 0.0589, 0.5285, 0.1578], ["O", 0.4043, 0.3775, 0.402], ["O", 0.5745, 0.9022, 0.6965], ["O", 0.7161, 0.6531, 0.3122], ["Y", 0.9067, 0.9825, 0.3946], ["N", 0.4088, 0.0547, 0.8281], ["Y", 0.0086, 0.2592, 0.3245], ["O", 0.9719, 0.6395, 0.0183], ["Y", 0.5444, 0.7521, 0.3695], ["N", 0.791, 0.9222, 0.7958], ["O", 0.4225, 0.8788, 0.4673], ["O", 0.1936, 0.5465, 0.8766], ["Y", 0.929, 0.0476, 0.8767], ["Nb", 0.1223, 0.7719, 0.3367], ["O", 0.9235, 0.774, 0.3286], ["Y", 0.5332, 0.3581, 0.0862], ["Y", 0.3835, 0.844, 0.8074], ["Y", 0.0145, 0.5043, 0.8534], ["O", 0.8329, 0.293, 0.6802], ["Y", 0.7297, 0.211, 0.5444], ["Y", 0.2927, 0.9857, 0.3544], ["O", 0.0826, 0.812, 0.1708], ["Y", 0.8572, 0.3645, 0.0505], ["O", 0.6176, 0.1794, 0.7105], ["O", 0.1195, 0.5946, 0.3218], ["Y", 0.6177, 0.033, 0.8319], ["Y", 0.1236, 0.9842, 0.0923], ["O", 0.4828, 0.4513, 0.9134], ["N", 0.8167, 0.187, 0.9617], ["N", 0.417, 0.6557, 0.7027], ["N", 0.1013, 0.3313, 0.4649], ["Y", 0.422, 0.0896, 0.0369], ["Y", 0.813, 0.5018, 0.6681], ["O", 0.4296, 0.5093, 0.1635], ["Y", 0.4835, 0.0252, 0.5673], ["N", 0.2773, 0.7712, 0.3189], ["O", 0.2275, 0.6445, 0.0834], ["Y", 0.2891, 0.5192, 0.7135], ["O", 0.4472, 0.6136, 0.4294], ["Nb", 0.7299, 0.8306, 0.6665], ["O", 0.616, 0.0916, 0.4596], ["Y", 0.1596, 0.2595, 0.0541], ["Y", 0.85, 0.7472, 0.8868], ["Y", 0.7152, 0.303, 0.8282], ["Nb", 0.8117, 0.7094, 0.4378], ["Y", 0.51, 0.4679, 0.5453], ["Y", 0.4412, 0.2622, 0.8111], ["N", 0.8598, 0.5601, 0.4859], ["O", 0.039, 0.3883, 0.9978], ["N", 0.3696, 0.1285, 0.4491], ["Y", 0.0101, 0.241, 0.615], ["Y", 0.7556, 0.4526, 0.3126], ["O", 0.5765, 0.2157, 0.944], ["N", 0.2343, 0.8719, 0.6876], ["Y", 0.8915, 0.8165, 0.1486], ["N", 0.8583, 0.8485, 0.5478], ["N", 0.9254, 0.4136, 0.2314], ["O", 0.2101, 0.4106, 0.1636], ["O", 0.2515, 0.8661, 0.9642], ["Nb", 0.5956, 0.8211, 0.056], ["O", 0.1865, 0.2222, 0.683], ["O", 0.303, 0.9925, 0.1585], ["O", 0.0233, 0.0426, 0.7101], ["O", 0.0126, 0.7098, 0.789], ["Y", 0.0634, 0.5221, 0.4976], ["O", 0.6466, 0.3535, 0.4445], ["O", 0.1119, 0.1017, 0.9413], ["Y", 0.3409, 0.786, 0.1202], ["O", 0.1087, 0.7398, 0.5053], ["O", 0.8264, 0.4613, 0.8772], ["N", 0.5149, 0.8249, 0.1925], ["O", 0.8306, 0.9928, 0.2128], ["O", 0.6376, 0.4553, 0.6982]]}, "run_times": ["r²SCAN and HSE06 on the channel's crystal in our DFT code (4 atoms): 11 s on 16 vCPUs (Intel Xeon).", "melt, quench and vibrations of the glass with PET-MAD, 6 runs (98 atoms): 1,819 to 2,368 s each on 4 vCPUs (AMD EPYC).", "r²SCAN relaxation of the glass in our DFT code, 6 runs (98 atoms): 148 to 951 s each on 16 vCPUs (Intel Xeon).", "levels of the glass in our DFT code, once with HSE06 and twice with dielectric-dependent PBE0, 6 runs (98 atoms): 269 to 568 s each on 16 vCPUs (Intel Xeon).", "melt and quench of the insulator on the channel with PET-MAD, 10 runs (276 atoms): 1,050 to 1,590 s each on 16 vCPUs (AMD EPYC).", "r²SCAN relaxation of the stack in our DFT code, 10 runs (366 atoms): 357 to 1,504 s each on 16 vCPUs (AMD EPYC, Intel Xeon)."]}